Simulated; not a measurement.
{"formula": "Cs2VBr5", "space_group": "I4mm", "property": "band gap", "method": {"name": "HSE06, without phonons or spin–orbit coupling", "program": "dft", "known_error": "In our tests on 44 magnetic insulators of 3d metals, HSE06 missed the measured gap, mostly an edge of absorption, by 0.7 eV on average, and was usually too wide."}, "notes": ["The least direct gap is taken within one spin.", "Excitations within a partly filled d shell can absorb light far below this gap.", "Coordinates of k are in the reciprocal axes of the conventional cell.", "The remaining notes are on the crystal's structure and ground state.", "r²SCAN+U+rVV10 can choose the wrong magnetic order, or give one to a crystal that really has none."], "caution": "The crystal's structure or ground state is in some doubt; see the notes after the results.", "values": {"band_gap_eV": 2.6, "gap_type": "indirect", "valence_top_at": "Γ", "conduction_bottom_at": "zone-boundary point k = (0.5, 0, 0.5)", "least_direct_gap_eV": 2.66, "least_direct_gap_at": "Γ", "sizes_of_the_largest_moments_within_atomic_spheres_μB": {"V": 1.77}}, "structure": {"cell": {"a": 7.824, "c": 9.928}, "sites": [["Cs", "4b", 0, 0.5, 0], ["V", "2a", 0, 0, 0.2072], ["Br", "2a", 0, 0, 0.9672], ["Br", "8c", 0.224, 0.224, 0.2525]], "relaxed_in": "r²SCAN+U+rVV10 (U = 1 eV on V)", "starting_structure": "a calculated one from the Alexandria database"}, "ground_state": {"method": "r²SCAN+U+rVV10", "program": "dft", "energy_above_hull_meV_per_atom": 66, "band_gap_eV": 1.4, "magnetic_order": "ferromagnetic", "kind_of_order_is_decided_in_this_method": false}, "notes_on_the_results": {"notes": ["Both edges belong to the majority spin.", "The remaining notes are on the crystal's structure and ground state.", "The magnetic order is undecided, since the lowest states are too close to rank with confidence. The spins lie 7.4 Å or more apart and hardly couple, so they would be paramagnetic at all but the lowest temperatures.", "The gap depends on the order: in r²SCAN+U+rVV10 and on the same k-points, another state, with opposed spins and no net moment, has a gap that is 0.07 eV wider."]}, "run_times": {"this_property": ["HSE06 single point with band energies (8 atoms, 3×3×3 k-mesh, bands at 6 k-points, spin-polarised): 26 s on 16 vCPUs (Intel Xeon)."]}}